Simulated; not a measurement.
{"formula": "CsAgHfS3", "space_group": "P2_1/m", "property": "Bader charges", "method": {"name": "r²SCAN+rVV10, with Bader's analysis of the density", "program": "our DFT code", "known_error": "In our tests on over 100 crystals, our DFT code's and VASP's mean charges of an element differed by 0.01 e in the median, and by about 0.3 e at most, in perchlorates, where our DFT code's match a calculation with all the electrons."}, "notes": ["Sites are numbered by element in the order of the structure's list, and are given only where an element's atoms differ by 0.05 e or more.", "A Bader charge is not an oxidation state: in a salt it's usually smaller, and in an alloy it also counts how the atoms share the space.", "Our own script averages the atoms' charges, and gives any maximum of the density on a bond between two like atoms of a non-metal or metalloid to those atoms.", "The values leave out spin–orbit coupling.", "The remaining notes are on the crystal's structure and ground state.", "r²SCAN+rVV10 puts Cu's and Ag's filled d levels too high, so such a compound's gap is typically 0.6 to 1.1 eV too narrow, and can close."], "values": {"mean_charges_e": {"Cs": 0.82, "Ag": 0.28, "Hf": 2.24, "S": -1.11}, "charges_of_unlike_sites_e": {"S1": -1.13, "S2": -1.22, "S3": -0.98}, "mean_basin_volumes_Å3": {"Cs": 35.6, "Ag": 18.3, "Hf": 12.4, "S": 28.3}}, "structure": {"cell": {"a": 8.712, "b": 3.835, "c": 9.879, "beta": 112.92}, "sites": [["Cs", "2e", 0.2464, 0.25, 0.274], ["Ag", "2e", 0.0675, 0.25, 0.6082], ["Hf", "2e", 0.6839, 0.25, 0.1525], ["S", "2e", 0.1316, 0.25, 0.8766], ["S", "2e", 0.5256, 0.25, 0.8689], ["S", "2e", 0.7474, 0.25, 0.4217]], "relaxed_in": "r²SCAN+rVV10", "starting_structure": "a calculated one from the Open Quantum Materials Database"}, "ground_state": {"method": "r²SCAN+rVV10", "program": "our DFT code", "energy_above_hull_meV_per_atom": 0, "magnetic_order": "none"}, "run_times": {"this_property": ["Our DFT code, r²SCAN+rVV10 single point with Bader charges (12 atoms, 120 k-points): 8 s on 16 vCPUs (AMD EPYC)."]}}